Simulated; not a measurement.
{"material": "amorphous SiO₂/largely crystalline HfO₂ with an oxide layer of 75% Mo and 25% Ta", "family": "dipole layers between amorphous silica and largely crystalline hafnia", "design": {"dopant": "Ta", "codopant": "Mo", "share": 75}, "added_cations_1e14_per_cm2": {"Mo": 5.44, "Ta": 1.81}, "method": "Learned potentials made this structure. NEP89 quenched the two films, and PET-MAD relaxed them, and then, with every mass set to 25 u, melted the middle of the stack at 5000 K, held it at 3200 K for 4.5 ps, cooled it to 1400 K in 9 ps and then to 100 K, and relaxed it. r²SCAN at 500 eV (PAW, Γ point, dipole correction) then relaxed it for up to 12 steps, towards 0.12 eV/Å. Atoms tagged 0 stayed where the potentials put them, and those tagged 2 moved as one body. The undoped stacks' and crystalline oxides' values were calculated beforehand in the DFT code, with the same PAW files. A threshold shift is the vacuum step of a blank, which is the same stack with a layer of HfO₂, less this stack's.", "check_against_measurements": "This method missed its check: for six elements, differences between mean shifts were 0.32 V off, where 0.25 was allowed and predicting no change gives 0.44. That supports a large change's direction, and not its size. The other quantities are unchecked. No measured shift was compared for Mo.", "limits": "There is no silicon channel, gate metal or fixed charge, and the layer was put at the interface by hand. The potentials have no explicit long-range electrostatics. PET-MAD's energies favour large dipoles more than r²SCAN's do, so it probably exaggerates differences between layers. The slab's free faces can set its gap. The melt's height is fixed by an assumed volume for each oxide, which the added thickness mostly repeats.", "note": "This is one small glass. Its step scatters from glass to glass by 0.6 to 1.2 V, depending on the layer, so only the mean of many is a prediction. A state's shares are as the DFT code divides it among the atoms, and another division would give other shares.", "zero_of_the_shifts": "The blank only adds HfO₂ to HfO₂, which should shift nothing, yet its vacuum step lies 0.26 ± 0.05 V from that of the stack with no layer, for an unknown cause. So the zero of these shifts is unsure by about that much, and those from the blank were mostly more negative than the measured ones.", "threshold_shift_of_all_cells_V": {"mean": -0.42, "standard_error": 0.08, "cells": 127, "mean_from_the_stack_with_no_layer": -0.156}, "r2SCAN": {"vacuum_step_hafnia_less_silica_eV": -1.382, "slab_gap_eV": 1.086, "highest_filled_state_shares": {"O": 0.93, "Si": 0.07, "Hf": 0.0, "Mo": 0.0, "Ta": 0.0}, "lowest_empty_state_shares": {"O": 0.37, "Si": 0.01, "Hf": 0.02, "Mo": 0.6, "Ta": 0.0}, "threshold_shift_V": -0.262, "largest_force_left_eV_per_angstrom": 0.112, "dopants": {"Mo": {"effective_coordination_number": 4.22, "oxygen_bond_angstrom": 1.802, "share_of_its_oxygens_on_Si": 0.5, "share_of_its_oxygens_on_Hf": 0.29}, "Ta": {"effective_coordination_number": 5.61, "oxygen_bond_angstrom": 1.983, "share_of_its_oxygens_on_Si": 0.08, "share_of_its_oxygens_on_Hf": 0.92}}, "Si_O_Si_bridges": 38, "oxygens_on_one_Si": 19, "O_O_bonds": 0}, "structure_from_the_learned_potentials": {"cell_angstrom": [10.5, 10.5, 30.0], "elements": "O Si Si O O Si Si O O Si O O Si O O O O O Si O O O O O O O O O Si O O Si O O O Si Si O O O Si O O O Si O O Si O O Si Si Si O Si O O O O Si O O Si Si Si O Si Si O O O O O O Hf O Hf Hf O O O O Hf Hf O Hf O O O O O O Hf Hf O O Hf Hf O O Hf O O Hf Hf O O O O Hf Hf O O Hf O O Hf O O O O O Hf O O Hf O Hf O Hf O O O O Hf O O O Hf O O O O Hf O O Mo O O O O O O Mo O Mo O Mo Mo O O O O Mo O Ta O O O O O Ta O O O", "tags": "0111010000010110100011110101010100000000111101111010001110010101110110011122112221212211122212112211221222211112112111221212121112222212112211211111111111111111111111111111111", "positions_angstrom": [[0.079, 10.281, 7.416], [5.398, 0.3, 15.012], [8.573, 5.204, 10.141], [1.107, 3.795, 9.62], [1.404, 2.57, 7.212], [6.984, 2.994, 8.891], [5.028, 10.358, 6.78], [2.867, 2.865, 5.102], [10.083, 4.404, 7.435], [9.795, 4.608, 5.824], [2.537, 8.238, 8.184], [6.536, 3.326, 12.762], [1.362, 2.436, 5.59], [8.69, 6.458, 9.142], [4.125, 2.037, 9.177], [9.0, 10.304, 5.256], [8.324, 3.752, 9.426], [5.268, 10.115, 8.359], [1.043, 3.939, 8.012], [8.203, 4.44, 5.473], [0.603, 8.811, 9.911], [7.378, 5.608, 11.181], [4.546, 0.168, 10.892], [1.355, 6.418, 9.841], [4.459, 1.349, 6.476], [9.62, 0.711, 14.075], [0.972, 0.906, 5.2], [10.195, 2.143, 19.365], [0.024, 10.211, 5.778], [1.76, 0.231, 11.148], [4.045, 9.175, 6.247], [0.674, 0.466, 14.62], [6.815, 3.069, 7.256], [0.403, 8.743, 5.257], [2.076, 5.134, 7.617], [9.358, 0.05, 8.468], [3.682, 5.298, 7.839], [0.218, 3.483, 5.063], [10.279, 6.094, 5.374], [7.656, 1.917, 5.137], [4.328, 3.494, 9.876], [9.212, 8.134, 16.941], [4.5, 5.415, 12.609], [1.911, 0.236, 13.618], [0.621, 7.326, 5.997], [3.737, 4.965, 9.439], [6.99, 10.373, 14.659], [5.157, 0.784, 9.512], [8.707, 9.056, 8.746], [2.228, 7.192, 5.786], [8.42, 7.318, 15.742], [4.264, 2.882, 5.948], [7.805, 0.562, 6.002], [8.265, 0.832, 7.547], [0.277, 10.081, 10.871], [5.883, 3.885, 9.694], [6.639, 1.504, 9.507], [6.435, 10.212, 5.997], [4.238, 3.925, 7.205], [3.291, 4.322, 12.467], [4.31, 6.599, 7.085], [1.887, 4.926, 11.964], [3.308, 7.849, 6.795], [0.968, 5.07, 10.642], [1.205, 7.727, 8.932], [9.893, 0.595, 9.892], [7.058, 3.302, 5.685], [8.7, 7.614, 8.0], [3.807, 3.227, 11.396], [5.545, 3.432, 5.068], [0.199, 7.421, 7.581], [9.949, 9.592, 12.18], [9.787, 7.454, 21.321], [7.768, 3.233, 15.559], [4.272, 3.854, 23.411], [0.39, 3.856, 24.885], [5.648, 9.017, 20.732], [0.63, 5.586, 20.706], [5.687, 5.608, 22.928], [3.158, 5.603, 23.123], [2.832, 0.352, 24.934], [1.734, 7.323, 20.78], [6.936, 2.103, 24.511], [8.464, 7.533, 19.798], [8.409, 5.604, 23.123], [6.936, 9.102, 24.512], [1.848, 3.685, 21.219], [9.804, 0.364, 21.223], [7.669, 1.764, 20.511], [8.081, 7.352, 24.935], [5.641, 3.856, 24.883], [5.685, 2.106, 22.926], [6.344, 2.748, 17.215], [1.687, 9.101, 24.513], [1.796, 0.344, 21.074], [1.887, 10.365, 17.635], [1.686, 5.602, 24.514], [4.273, 7.354, 23.412], [4.332, 7.152, 17.099], [9.792, 3.782, 21.223], [1.686, 2.103, 24.511], [0.391, 0.356, 24.885], [2.45, 5.598, 15.728], [9.524, 3.854, 23.411], [9.523, 7.355, 23.412], [0.39, 7.358, 24.887], [0.436, 2.107, 22.928], [4.638, 9.762, 15.995], [7.004, 4.178, 20.626], [3.203, 3.866, 19.556], [5.757, 5.798, 20.783], [3.159, 9.102, 23.123], [2.635, 3.21, 17.053], [8.764, 0.462, 19.422], [8.082, 0.352, 24.934], [4.49, 3.89, 21.247], [3.588, 8.97, 17.467], [10.21, 3.674, 14.301], [2.831, 7.35, 24.936], [3.158, 2.105, 23.122], [7.126, 7.338, 21.264], [8.408, 9.104, 23.123], [0.97, 1.829, 17.622], [2.832, 3.853, 24.937], [9.358, 5.662, 19.448], [9.522, 0.354, 23.41], [4.517, 9.211, 19.098], [5.793, 2.232, 20.781], [7.456, 9.443, 19.707], [4.272, 0.354, 23.41], [5.64, 0.358, 24.884], [0.437, 5.608, 22.929], [8.408, 2.105, 23.121], [5.64, 7.357, 24.887], [0.841, 9.018, 20.939], [0.437, 9.107, 22.927], [1.752, 5.1, 19.156], [4.536, 7.38, 21.286], [6.937, 5.602, 24.513], [5.687, 9.107, 22.928], [5.089, 2.567, 18.875], [6.619, 6.874, 19.003], [8.082, 3.852, 24.936], [8.548, 3.698, 19.497], [7.165, 4.522, 17.85], [9.951, 0.348, 17.599], [0.324, 9.143, 17.264], [0.499, 9.515, 15.461], [7.418, 10.024, 12.149], [8.092, 7.412, 6.621], [1.598, 7.965, 17.552], [8.515, 8.189, 14.333], [3.257, 8.702, 12.334], [8.417, 9.868, 13.479], [6.946, 7.017, 16.289], [3.286, 4.158, 15.709], [2.16, 2.125, 19.29], [3.265, 10.36, 12.292], [9.301, 4.078, 15.656], [4.679, 5.291, 19.037], [7.869, 1.942, 18.125], [3.158, 3.586, 13.934], [4.988, 0.397, 21.227], [6.36, 4.992, 12.596], [10.107, 8.986, 19.246], [0.901, 2.013, 20.921], [9.272, 5.943, 15.615], [10.148, 3.489, 17.146], [4.561, 0.337, 13.585], [5.407, 1.722, 15.764], [1.061, 1.615, 15.636], [5.78, 6.063, 17.52], [7.026, 5.684, 13.983], [9.911, 5.118, 11.051], [4.992, 4.491, 16.291]]}, "structure_after_r2SCAN": {"cell_angstrom": [10.5, 10.5, 30.0], "elements": "O Si Si O O Si Si O O Si O O Si O O O O O Si O O O O O O O O O Si O O Si O O O Si Si O O O Si O O O Si O O Si O O Si Si Si O Si O O O O Si O O Si Si Si O Si Si O O O O O O Hf O Hf Hf O O O O Hf Hf O Hf O O O O O O Hf Hf O O Hf Hf O O Hf O O Hf Hf O O O O Hf Hf O O Hf O O Hf O O O O O Hf O O Hf O Hf O Hf O O O O Hf O O O Hf O O O O Hf O O Mo O O O O O O Mo O Mo O Mo Mo O O O O Mo O Ta O O O O O Ta O O O", "tags": "0111010000010110100011110101010100000000111101111010001110010101110110011122112221212211122212112211221222211112112111221212121112222212112211211111111111111111111111111111111", "positions_angstrom": [[0.079, 10.281, 7.416], [5.606, 1.175, 14.824], [8.595, 5.254, 10.063], [1.095, 3.821, 9.621], [1.404, 2.57, 7.212], [7.011, 3.018, 8.882], [5.028, 10.358, 6.78], [2.867, 2.865, 5.102], [10.083, 4.404, 7.435], [9.795, 4.608, 5.824], [2.537, 8.238, 8.184], [6.598, 3.754, 12.867], [1.362, 2.436, 5.59], [8.76, 6.438, 9.003], [4.155, 2.052, 9.192], [9.0, 10.304, 5.256], [8.346, 3.776, 9.412], [5.268, 10.115, 8.359], [1.043, 3.939, 8.012], [8.203, 4.44, 5.473], [0.66, 8.887, 9.958], [7.379, 5.79, 11.002], [4.691, 0.206, 10.902], [1.332, 6.46, 9.83], [4.459, 1.349, 6.476], [9.826, 1.561, 13.824], [0.972, 0.906, 5.2], [10.466, 3.093, 19.134], [0.024, 10.211, 5.778], [1.968, 0.358, 10.977], [4.045, 9.175, 6.247], [0.855, 1.349, 14.424], [6.815, 3.069, 7.256], [0.403, 8.743, 5.257], [2.076, 5.134, 7.617], [9.358, 0.05, 8.468], [3.682, 5.298, 7.839], [0.218, 3.483, 5.063], [10.279, 6.094, 5.374], [7.656, 1.917, 5.137], [4.364, 3.513, 9.874], [9.491, 8.984, 16.773], [4.505, 5.683, 12.324], [2.032, 1.198, 13.339], [0.621, 7.326, 5.997], [3.756, 4.975, 9.434], [7.182, 11.251, 14.47], [5.208, 0.806, 9.493], [8.749, 9.056, 8.788], [2.228, 7.192, 5.786], [8.699, 8.164, 15.583], [4.264, 2.882, 5.948], [7.805, 0.562, 6.002], [8.265, 0.832, 7.547], [0.452, 10.281, 10.806], [5.911, 3.904, 9.687], [6.683, 1.525, 9.476], [6.435, 10.212, 5.997], [4.238, 3.925, 7.205], [3.366, 4.509, 12.371], [4.31, 6.599, 7.085], [1.904, 4.986, 11.918], [3.308, 7.849, 6.795], [0.949, 5.11, 10.626], [1.199, 7.786, 8.95], [9.98, 0.688, 9.81], [7.058, 3.302, 5.685], [8.762, 7.657, 7.945], [3.85, 3.294, 11.408], [5.545, 3.432, 5.068], [0.199, 7.421, 7.581], [10.182, 10.073, 12.212], [10.1, 8.443, 21.113], [8.019, 4.084, 15.365], [4.614, 4.839, 23.21], [0.732, 4.842, 24.685], [5.973, 9.99, 20.537], [0.962, 6.56, 20.502], [6.029, 6.594, 22.727], [3.5, 6.588, 22.922], [3.174, 1.337, 24.733], [2.051, 8.313, 20.572], [7.277, 3.088, 24.311], [8.768, 8.473, 19.598], [8.751, 6.589, 22.922], [7.278, 10.087, 24.311], [2.16, 4.641, 21.01], [10.116, 1.345, 20.999], [8.01, 2.78, 20.246], [8.423, 8.337, 24.734], [5.983, 4.842, 24.682], [6.026, 3.092, 22.725], [6.624, 3.592, 17.014], [2.029, 10.086, 24.312], [2.106, 1.318, 20.903], [2.154, 11.245, 17.474], [2.028, 6.588, 24.313], [4.615, 8.339, 23.212], [4.627, 8.027, 16.921], [10.129, 4.74, 21.015], [2.028, 3.088, 24.31], [0.732, 1.341, 24.684], [2.828, 6.337, 15.283], [9.865, 4.839, 23.21], [9.864, 8.34, 23.211], [0.732, 8.343, 24.687], [0.778, 3.092, 22.727], [4.88, 10.641, 15.837], [7.328, 5.159, 20.466], [3.494, 4.791, 19.367], [6.059, 6.758, 20.593], [3.501, 10.088, 22.922], [2.897, 4.134, 16.921], [9.042, 1.4, 19.175], [8.424, 1.337, 24.733], [4.806, 4.851, 21.049], [3.869, 9.834, 17.301], [10.431, 4.475, 14.083], [3.173, 8.335, 24.735], [3.5, 3.09, 22.921], [7.434, 8.302, 21.051], [8.75, 10.089, 22.922], [1.244, 2.736, 17.426], [3.174, 4.838, 24.736], [9.69, 6.614, 19.262], [9.864, 1.339, 23.209], [4.83, 10.13, 18.901], [6.132, 3.217, 20.591], [7.763, 10.38, 19.492], [4.613, 1.339, 23.21], [5.982, 1.343, 24.683], [0.779, 6.593, 22.728], [8.75, 3.09, 22.921], [5.982, 8.342, 24.686], [1.146, 9.994, 20.739], [0.778, 10.092, 22.726], [2.086, 6.074, 18.956], [4.862, 8.355, 21.085], [7.279, 6.588, 24.312], [6.029, 10.092, 22.728], [5.385, 3.487, 18.698], [6.956, 7.746, 18.788], [8.424, 4.838, 24.735], [8.854, 4.67, 19.317], [7.472, 5.344, 17.7], [10.246, 1.252, 17.38], [0.601, 10.032, 17.089], [0.738, 10.411, 15.274], [7.715, 10.862, 11.955], [8.148, 7.559, 6.56], [1.891, 8.854, 17.303], [8.664, 9.019, 14.194], [3.33, 9.296, 12.86], [8.633, 10.682, 13.331], [7.228, 7.812, 16.09], [3.635, 4.899, 15.515], [2.425, 3.054, 19.094], [3.396, 10.858, 12.306], [9.55, 4.932, 15.436], [4.978, 6.197, 18.859], [8.089, 2.656, 17.824], [3.392, 3.989, 13.92], [5.338, 1.376, 21.021], [6.377, 5.377, 12.487], [10.414, 9.913, 19.021], [1.177, 2.966, 20.714], [9.536, 6.794, 15.352], [10.416, 4.383, 16.926], [4.713, 1.12, 13.43], [5.578, 2.616, 15.56], [1.289, 2.485, 15.442], [6.058, 6.921, 17.341], [6.993, 6.284, 13.769], [9.893, 5.167, 11.03], [5.312, 5.34, 16.113]]}, "run_times": ["melt and quench of 2 cells with the learned potential PET-MAD, 64 runs (175 atoms): 2,414 to 6,155 s each on 4 vCPUs (AMD EPYC, Intel Xeon).", "r²SCAN relaxation, 128 runs (175 atoms): 132 to 1,248 s each on 16 vCPUs (AMD EPYC, Intel Xeon).", "HSE06 single point, 4 runs (175 atoms): 655 to 1,782 s each on 16 vCPUs (AMD EPYC, Intel Xeon)."]}